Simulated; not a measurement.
{"formula": "Y3Sc2", "space_group": "C2/c", "property": "Bader charges", "method": {"name": "r²SCAN, with Bader's analysis of an all-electron density by linearised augmented plane waves (LAPW), on the structure that was relaxed by PAW", "program": "The DFT code, after a first analysis in the DFT code", "known_error": "LAPW is used since a first analysis by PAW showed a very flat density between the atoms. There a small change of the density can create, remove or multiply the electrons outside the atoms, and the DFT code warns that even a small error or strain can change an atom's charge by over 1 e. We give no figure for LAPW's own error, and these values are for one functional, one volume and one k-mesh, and for its default basis. A larger basis can still change or remove a faint maximum."}, "notes": ["Sites are numbered by element in the order of the structure's list, and are given only where an element's atoms differ by 0.05 e or more.", "A Bader charge is not an oxidation state: in a salt it's usually smaller, and in an alloy it also counts how the atoms share the space.", "Our own script averages the atoms' charges, and gives any maximum of the density on a bond between two like atoms of a non-metal or metalloid to those atoms.", "Electrons between the atoms, as in an electride, count as an atom's unless the density has a maximum there.", "The remaining notes are on the crystal's structure and ground state.", "r²SCAN can give a metal moments that are too large, or that the real one lacks, and can choose the wrong order."], "caution": "The crystal's structure or ground state is in some doubt; see the notes after the results.", "structure": {"cell": {"a": 11.853, "b": 6.056, "c": 9.02, "beta": 111.55}, "sites": [["Y", "4e", 0, 0.1805, 0.25], ["Y", "8f", 0.1942, 0.1655, 0.6493], ["Sc", "8f", 0.1017, 0.336, 0.951]], "relaxed_in": "r²SCAN", "starting_structure": "a calculated one from the Alexandria database"}, "values": {"mean_charges_e": {"Y": 0.37, "Sc": -0.55}, "charges_of_unlike_sites_e": {"Y1": 0.3, "Y2": 0.4}, "mean_basin_volumes_Å3": {"Y": 28.4, "Sc": 32.7}}, "ground_state": {"method": "r²SCAN", "program": "dft", "energy_above_hull_meV_per_atom": 39, "magnetic_order": "ferromagnetic", "kind_of_order_is_decided_in_this_method": false}, "notes_on_the_results": {"notes": ["LAPW finds no maxima of the density that belong to no atom, but a small change of the density could create some.", "A run by PAW on the same build, with a cutoff of 700 eV, has no electrons outside the atoms, and the same charges within 0.01 e.", "The LAPW run was spin-polarised, and its cell of 10 atoms ended with an absolute magnetisation of 6.92 μB, for the first analysis's 6.91.", "The remaining notes are on the crystal's structure and ground state.", "The magnetic order is undecided, since the lowest states are too close to rank with confidence."]}, "run_times": {"this_property": ["r²SCAN single point with Bader charges (10 atoms, 384 k-points, spin-polarised): 77 s on 16 vCPUs (AMD EPYC).", "r²SCAN all-electron LAPW single point with Bader charges (10 atoms, 384 k-points, spin-polarised): 8.9 min on 4 vCPUs (Intel Xeon).", "r²SCAN single point with Bader charges (10 atoms, 384 k-points, spin-polarised, 700 eV cutoff): 5.4 min on 4 vCPUs (Intel Xeon).", "Together these used 78 vCPU-minutes."]}}